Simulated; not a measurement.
{"material": "amorphous Co₇₁Ta₁₈P₁₁", "nominal_atomic_percent": {"Co": 71.0, "P": 11.0, "Ta": 18.0}, "how_its_cells_were_made": "The learned potential PET-OMat-S 1.0 cooled 4 melts of about 100 atoms (starting temperature 2000 to 2400 K) at 22 to 27 K/ps, with its pressure corrected to DFT's, to 45% of their starting temperature, and then to 300 K in a few ps. VASP, in r²SCAN at one k-point, with collinear spin from a ferromagnetic start, then relaxed each glass's atoms and volume at 0 K. So fast a quench leaves more disorder than a real glass has, and the composition may really crystallise or unmix.", "cell": "Number 1 of 4. One cell's values scatter about the glass's.", "atoms_in_the_cell": {"Co": 71, "P": 11, "Ta": 18}, "structure": {"method": "A learned potential's quench, relaxed in r²SCAN by VASP.", "cubic_cell_side_angstrom": 10.621, "positions_angstrom": {"Co": [[6.09, 7.01, 4.51], [2.19, 0.03, 8.48], [10.56, 6.36, 7.65], [0.84, 7.14, 5.53], [4.56, 1.14, 9.3], [7.0, 9.5, 1.02], [6.92, 3.3, 1.34], [2.79, 9.96, 3.36], [10.61, 4.76, 5.97], [6.62, 4.79, 5.77], [8.95, 4.11, 4.48], [3.12, 3.14, 4.64], [6.59, 10.56, 3.56], [4.04, 4.42, 6.72], [7.28, 7.08, 6.8], [5.08, 8.05, 7.63], [7.1, 9.35, 7.35], [9.27, 3.77, 2.13], [2.81, 6.9, 6.96], [0.62, 1.98, 1.5], [3.98, 6.2, 8.97], [5.42, 9.07, 5.46], [9.8, 4.01, 8.23], [6.87, 0.93, 8.31], [0.19, 3.23, 10.13], [4.89, 6.51, 2.52], [1.05, 8.57, 7.62], [2.7, 3.87, 0.58], [5.17, 7.89, 0.65], [8.18, 9.84, 9.42], [9.17, 7.9, 8.71], [4.3, 3.71, 9.05], [5.76, 1.73, 2.5], [0.06, 5.72, 3.71], [9.56, 0.1, 0.38], [8.22, 5.56, 8.7], [9.03, 8.04, 0.71], [5.81, 9.73, 9.5], [0.62, 2.0, 7.9], [4.88, 10.55, 7.3], [0.74, 4.62, 1.46], [4.54, 5.12, 4.47], [2.52, 2.19, 9.7], [9.09, 0.06, 4.43], [8.51, 6.44, 4.68], [7.61, 8.75, 4.72], [10.27, 10.3, 8.57], [7.33, 7.49, 2.52], [0.75, 9.58, 4.9], [4.71, 2.49, 0.51], [3.51, 7.43, 4.47], [6.89, 1.06, 0.08], [8.27, 1.09, 2.16], [4.39, 0.49, 4.52], [2.3, 0.03, 0.71], [2.21, 5.26, 5.32], [4.62, 3.83, 2.52], [9.0, 1.75, 9.07], [7.63, 5.67, 0.58], [5.15, 8.82, 3.06], [1.76, 1.12, 4.73], [2.34, 6.24, 0.2], [0.83, 3.44, 3.72], [10.15, 2.07, 5.54], [6.73, 0.55, 5.81], [8.84, 0.46, 6.92], [5.67, 2.7, 7.38], [5.88, 5.34, 8.07], [9.8, 8.12, 3.62], [7.8, 2.23, 4.11], [0.6, 7.17, 1.74]], "P": [[1.39, 3.16, 6.03], [8.63, 5.34, 6.6], [1.69, 6.88, 8.87], [1.47, 7.92, 3.62], [10.03, 1.86, 3.37], [9.21, 6.15, 2.11], [8.53, 9.52, 2.52], [0.69, 0.14, 6.7], [0.72, 0.94, 10.0], [8.8, 2.44, 0.49], [4.87, 6.45, 6.24]], "Ta": [[1.91, 4.39, 8.32], [6.97, 3.48, 9.54], [10.24, 5.85, 10.22], [2.88, 1.91, 2.51], [2.61, 5.4, 2.8], [2.93, 8.21, 1.63], [4.72, 10.52, 1.17], [3.28, 1.88, 7.05], [6.91, 4.94, 3.11], [6.82, 7.43, 9.53], [8.06, 2.83, 6.76], [2.93, 9.4, 6.14], [3.5, 8.79, 9.33], [9.47, 8.63, 6.3], [5.47, 2.71, 4.87], [5.03, 5.2, 0.43], [0.65, 8.73, 10.29], [0.44, 10.14, 2.42]]}}, "density": {"method": "The volume that VASP's r²SCAN gave after the learned potential's quench.", "known_error": "Against 31 measured amorphous metals it was 3% high on average, and its root-mean-square error in a change was 9%.", "g_per_cm3": 10.8}}